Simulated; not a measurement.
{"formula": "RbSc3F10", "space_group": "Pmma", "property": "electronic permittivity and Born charges", "method": {"name": "HSE06 perturbation theory, with the ions held, on the structure from r²SCAN", "program": "dft", "known_error": "In our tests of HSE06 on 19 crystals without moments, the electronic permittivity was typically 2% from the measured one, and at worst 35% too low."}, "notes": ["The indices and the reflectance, at normal incidence, hold well below the gap and above the vibrations, and the polarisability is by Clausius and Mossotti's relation. A single permittivity is a mean over directions, and the single index and the reflectance follow from the mean electronic permittivity. The principal indices are listed lowest first, and the birefringence is their spread.", "Tensors have x along a and y in the plane of a and b, and a Born tensor is that of the atom at its site's listed position, with a row for each direction of the field. An element's sites are numbered in the structure's order.", "The structure's stability wasn't tested in HSE06.", "The remaining notes are on the crystal's structure and ground state.", "The gap of a halide in r²SCAN is typically 25 to 35% too narrow, by our tests."], "structure": {"cell": {"a": 7.921, "b": 7.587, "c": 6.605}, "sites": [["Rb", "2e", 0.25, 0, 0.0145], ["Sc", "2b", 0, 0.5, 0], ["Sc", "4h", 0, 0.2299, 0.5], ["F", "2d", 0, 0.5, 0.5], ["F", "2f", 0.25, 0.5, 0.0745], ["F", "4i", 0.0215, 0, 0.677], ["F", "4k", 0.25, 0.2193, 0.4381], ["F", "8l", 0.0467, 0.3044, 0.8024]], "relaxed_in": "r²SCAN", "starting_structure": "a calculated one from the Materials Cloud three-dimensional crystals database, as copied in the data set Massive Atomic Diversity"}, "values": {"electronic_permittivity": 2.22, "refractive_index": 1.49, "principal_refractive_indices": [1.479, 1.487, 1.507], "birefringence": 0.028, "reflectance_below_the_gap": 0.039, "electronic_polarisability_Å3_per_formula_unit": 13.7, "electronic_permittivity_tensor": [[2.19, 0, 0], [0, 2.27, 0], [0, 0, 2.21]], "born_charges_e": [{"site": "Rb", "mean": 1.26, "tensor": [[1.23, 0, 0], [0, 1.19, 0], [0, 0, 1.36]]}, {"site": "Sc1", "mean": 3.7, "tensor": [[3.66, 0, 0.17], [0, 3.68, 0], [-0.29, 0, 3.77]]}, {"site": "Sc2", "mean": 3.73, "tensor": [[3.65, 0, -0.22], [0, 4.01, 0], [0.08, 0, 3.53]]}, {"site": "F1", "mean": -1.24, "tensor": [[-0.65, 0, 0.02], [0, -2.29, 0], [-0.01, 0, -0.78]]}, {"site": "F2", "mean": -1.25, "tensor": [[-2.28, 0, 0], [0, -0.7, 0], [0, 0, -0.76]]}, {"site": "F3", "mean": -1.21, "tensor": [[-0.8, 0, -0.03], [0, -1.72, 0], [-0.06, 0, -1.12]]}, {"site": "F4", "mean": -1.27, "tensor": [[-2.33, 0, 0], [0, -0.72, -0.03], [0, -0.02, -0.76]]}, {"site": "F5", "mean": -1.24, "tensor": [[-0.75, 0.07, -0.03], [0.08, -1.25, -0.57], [0, -0.62, -1.72]]}]}, "ground_state": {"method": "r²SCAN", "program": "dft", "energy_above_hull_meV_per_atom": 2, "magnetic_order": "none"}, "run_times": {"this_property": ["HSE06 single point (28 atoms, 8 k-points): 15 s on 16 vCPUs (AMD EPYC).", "HSE06 DFPT permittivity and Born charges with their ground state (28 atoms, 8 k-points, further k-points of its own for the field's response): 84 s on 16 vCPUs (AMD EPYC).", "Together these used 26 vCPU-minutes."]}}